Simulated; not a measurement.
{"formula": "Cu3VS4", "space_group": "P-43m", "property": "the optical frequencies, with the atoms that move in each", "method": {"name": "lattice dynamics at Γ, starting from the crystal as relaxed in vdW-DF2", "program": "VASP 6.6.1", "run_in": "vdW-DF2", "as_run": ["VASP calculated the vibrations at Γ from displacements in vdW-DF2, for the relaxed crystal."], "in_general": "The harmonic frequencies at the zone centre of the primitive cell are calculated in the ground state's own method and magnetic order, for a metal or an insulator. They leave out the longitudinal shift, anharmonicity and the rest of the zone, so they can't show that a crystal is stable. Against 15 or more crystals' measurements, r²SCAN's and HSE06's highest frequency was typically 2 or 3% off, more if soft. Our DFT code gives the force constants, or VASP the forces on displaced atoms, from which our own scripts take them. The scripts impose the crystal's symmetry and the acoustic sum rule, and find the modes."}, "notes": ["VASP calculated the vibrations at Γ from displacements in vdW-DF2, for the relaxed crystal."], "values": {"lowest_optical_vibration_at_Γ_in_cm⁻¹": 75, "highest_vibration_at_Γ_without_the_longitudinal_shift_in_cm⁻¹": 399}, "structure": {"cell": {"a": 5.583}, "sites": [["Cu", "3c", 0, 0.5, 0.5], ["V", "1b", 0.5, 0.5, 0.5], ["S", "4e", 0.2662, 0.2662, 0.2662]], "relaxed_in": "vdW-DF2", "starting_structure": "a measured one from the Crystallography Open Database"}, "notes_on_the_results": {"notes": ["Optical vibrations at Γ in cm⁻¹, each with the element that has the largest share of its kinetic energy: 75 (×3, 89% Cu), 129 (×3, 91% Cu), 173 (×3, 44% Cu), 228 (×3, 89% S), 257 (×3, 85% S), 277 (×2, 100% S), 353 (100% S), 399 (×3, 50% V). In a polar crystal these are the transverse frequencies.", "Each element's frequency in cm⁻¹, if one of its atoms moved in every primitive cell, all in step, with the other atoms held, as a root mean square over sites and directions: Cu 130, V 302 and S 265. The root mean square of all the frequencies at Γ, with the three acoustic ones as zero, is 230 cm⁻¹."]}, "run_times": {"this_calculation": ["VASP, vdW-DF2 forces in one displaced cell for Γ phonons, 5 runs (8 atoms, 128 k-points): 1.7 to 3.6 min each on 16 vCPUs, summing to 12 min."]}}